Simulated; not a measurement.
{"formula": "Ti3AuO", "space_group": "Pm-3m", "property": "electric field gradients and quadrupole couplings", "method": {"name": "r²SCAN", "program": "dft", "known_error": "In our tests on 74 crystals, none a known magnet or with a U, 83 quadrupole couplings lay typically 10% from the measured ones, but small ones can be far off, and in four salts with nearly degenerate d orbitals Fe's Mössbauer splittings were mostly 1.6 to 3 times too large."}, "notes": ["The gradients are for atoms at rest. Vzz is the tensor's principal value of largest size. A coupling is the size of eQVzz/h, for the isotope's tabulated quadrupole moment Q (Stone, IAEA, INDC(NDS)-0833, 2021).", "Spin–orbit coupling is left out, which can move the gradients at and beside Au. In our tests it moved some heavy elements' by next to nothing, and Bi's in Bi₂Se₃ by over half.", "The gradients are those of the magnetic state, whose order, uneven filling of the orbitals or slight distortion can give a site a gradient or an asymmetry that the structure's symmetry forbids. Where it makes a site's atoms differ, the largest is given. An NQR line leaves out the hyperfine field of that order, which would split it.", "The remaining notes are on the crystal's structure and ground state.", "r²SCAN can give a metal moments that are too large, or that the real one lacks, and can choose the wrong order."], "structure": {"cell": {"a": 4.115}, "sites": [["Ti", "3c", 0, 0.5, 0.5], ["Au", "1a", 0, 0, 0], ["O", "1b", 0.5, 0.5, 0.5]], "relaxed_in": "r²SCAN", "starting_structure": "a calculated one, made by putting other elements into a structure from the Materials Project or the Crystallography Open Database and relaxing it with the learned potential PET-OMat"}, "values": {"sites": {"Ti": {"Vzz_1e21_V_per_m2": -1.05, "asymmetry": 0.0, "Vzz_axis": "along ⟨100⟩ (towards a neighbouring O)", "isotope": "49Ti", "quadrupole_coupling_size_MHz": 6.24, "highest_NQR_line_MHz": 1.34}, "Au": {"Vzz_1e21_V_per_m2": 0.0}, "O": {"Vzz_1e21_V_per_m2": 0.0}}}, "ground_state": {"method": "r²SCAN", "program": "dft", "energy_above_hull_meV_per_atom": 0, "magnetic_order": "ferromagnetic"}, "notes_on_the_results": {"notes": ["Among the atoms of Ti, Vzz lies along 3 different directions."]}, "run_times": {"this_property": ["r²SCAN single point with electric field gradients, 2 runs (5 atoms, spin-polarised): 26 s (2,916 k-points) and 30 s (5,488 k-points) on 4 vCPUs (AMD EPYC)."]}}